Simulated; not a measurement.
{"formula": "Ag2Au2Sb", "space_group": "P4/mbm", "property": "electric field gradients and quadrupole couplings", "method": {"name": "r²SCAN", "program": "dft", "known_error": "These runs use's own PAW data, which differ from the ground state's."}, "notes": ["The gradients are for atoms at rest. Vzz is the tensor's principal value of largest size. A coupling is the size of eQVzz/h, for the isotope's tabulated quadrupole moment Q (Stone, IAEA, INDC(NDS)-0833, 2021).", "Spin–orbit coupling is left out, which can move the gradients at and beside Au and Sb. In our tests it moved some heavy elements' by next to nothing, and Bi's in Bi₂Se₃ by over half."], "caution": "Some of these results are doubtful; see the notes after them.", "structure": {"cell": {"a": 8.056, "c": 3.049}, "sites": [["Ag", "4g", 0.1249, 0.6249, 0], ["Au", "4h", 0.3287, 0.8287, 0.5], ["Sb", "2b", 0, 0, 0.5]], "relaxed_in": "r²SCAN", "starting_structure": "a calculated one from the Alexandria database"}, "values": {"sites": {"Ag": {"Vzz_1e21_V_per_m2": -3.46, "asymmetry": 0.96}, "Au": {"Vzz_1e21_V_per_m2": 5.6, "asymmetry": 0.48, "Vzz_axis": "at right angles to c", "isotope": "197Au", "quadrupole_coupling_size_MHz": 74.0, "highest_NQR_line_MHz": 38.4}, "Sb": {"Vzz_1e21_V_per_m2": -6.24, "asymmetry": 0.0, "isotope": "121Sb", "quadrupole_coupling_size_MHz": 82.0, "highest_NQR_line_MHz": 24.6}}}, "ground_state": {"method": "r²SCAN", "program": "dft", "energy_above_hull_meV_per_atom": 98, "magnetic_order": "none"}, "notes_on_the_results": {"notes": ["At Au, a coarser mesh of k-points changes the gradient by 13%.", "By Löwdin's projections in the DFT code, Au's d orbitals hold 9.77 electrons, and dxy + dx²−y² − (dxz + dyz)/2 − dz² is +0.05, with z along the axis of Vzz. These counts move charge from anions to cations, so they compare only between sites with like neighbours, and to about 0.03 electron. A positive imbalance makes Vzz more positive, but uneven p orbitals, which aren't counted, often outweigh it.", "The gradient at Au is less sure than the known error says. Those of linear gold(I) were 11 to 38% too small, and those of square-planar gold(III) up to 1.9 mm/s off, most of all where the measured one is near zero.", "At Ag and Sb, a coarser mesh of k-points may change the gradient by up to a quarter, or by 0.04 × 10²¹ V/m² where it is small.", "Where the asymmetry is near 1, Vzz's sign and axis say little.", "The remaining notes are on the crystal's structure and ground state.", "The crystal's relaxation moved far from the starting structure."]}, "run_times": {"this_property": ["r²SCAN single point with electric field gradients (10 atoms, 1,900 k-points): 2.2 min on 4 vCPUs (Intel Xeon).", "r²SCAN single point with electric field gradients on a coarser k-mesh as a check (10 atoms, 936 k-points): 72 s on 4 vCPUs (Intel Xeon).", "r²SCAN single point (10 atoms, 450 k-points): 38 s on 4 vCPUs (Intel Xeon).", "Together these used 16 vCPU-minutes."]}}